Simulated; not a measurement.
{"formula": "MgNi2Zn", "space_group": "I4/mmm", "property": "orbital make-up of the electronic states", "method": {"name": "r²SCAN, with Löwdin's projections of the states", "program": "our DFT code", "known_error": "In our tests on 61 crystals, our DFT code and VASP agreed within 0.05 eV on a centre and 1 point on a share nine times in ten, but another choice of orbitals often changes a share by 10 to 60% of itself, and typically moves a centre by 0.1 eV, or by 0.3 for an early metal's d and 0.7 for a metal's p."}, "notes": ["Our DFT code projects the states on free atoms' orbitals, made orthogonal by Löwdin's method, and our own script averages over energy, so counts and shares are approximate.", "A shell's centre is the mean energy of the middle 80% of its filled states, over all its element's atoms, and its marks are the means around their 10% and 90% points. Its count includes its share of the bonds, so a formally empty shell has one too.", "In our tests against measurement (in arXiv:1505.05245 and arXiv:2007.11150), r²SCAN put the d states of Zn and Cd 1.6 to 3.2 eV too high.", "Energies are from the Fermi level, and states are counted down to −12 eV, or −17 for Zn 3d. A shell may have gaps between its marks, so its centre is a mean and needn't be a level. Weight in a distant band can pull a mark far out, and the centre too.", "Densities of states are of both spins, and are converged to about 5%, except beside narrow peaks and in dips. Those at the Fermi level are averaged over about 0.1 eV, so beside a steep edge they take in its tail."], "caution": "Some of these results are doubtful; see the notes after them.", "values": {"filled_shells": {"Ni 3d": {"electrons_per_atom": 9.1, "centre_eV": -1.71, "lower_mark_eV": -3.0, "upper_mark_eV": -0.9}, "Zn 3d": {"electrons_per_atom": 10.0, "centre_eV": -7.26, "lower_mark_eV": -7.4, "upper_mark_eV": -7.0}}, "states_at_the_fermi_level_per_eV_per_atom": 0.27, "mean_states_per_eV_per_atom_in_ranges_from_the_fermi_level": {"−1.5 to 0 eV": 1.5, "−0.3 to 0 eV": 0.29, "0 to 0.3 eV": 0.3, "0 to 1.5 eV": 0.36}, "shares_at_the_fermi_level_percent": {"Ni 3d": 51, "Zn 3d": 1, "the rest": 49}, "states_at_the_fermi_level_per_eV_per_atom_of_its_element": {"Ni 3d": 0.27, "Zn 3d": 0.008}}, "structure": {"cell": {"a": 3.955, "c": 6.345}, "sites": [["Mg", "2a", 0, 0, 0], ["Ni", "4d", 0, 0.5, 0.25], ["Zn", "2b", 0, 0, 0.5]], "relaxed_in": "r²SCAN", "starting_structure": "a calculated one from the Alexandria database"}, "ground_state": {"method": "r²SCAN", "program": "our DFT code", "energy_above_hull_meV_per_atom": 46, "magnetic_order": "none"}, "notes_on_the_results": {"notes": ["Within 1.5 eV of the Fermi level the density of states, per eV and atom and averaged over about 0.1 eV, is highest (3.84) at −1.20 eV. It stays above half of that from −1.48 to −0.98 eV. Within 1.5 eV of the Fermi level it is lowest (0.27) at the upper end of that range.", "The rest of the states lies in shells that aren't named, such as most elements' outer s, or in no orbital, as between the atoms. At the Fermi level it is so large that the named shells are a poor description. Most metals' empty p shells aren't projected on, so their neighbours' counts and shares take in part of that weight."]}, "run_times": {"this_property": ["Our DFT code, r²SCAN single point with density of states (4 atoms, 11×11×11 k-mesh, 21×21×21 k-mesh for the density of states): 25 s on 4 vCPUs (AMD EPYC)."]}}